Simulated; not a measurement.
{"step": "CH2OH* → CHOH* + H*", "face": "δ-Ni₂Si(100)", "about": "Part of a network of reactions for the thermal atomic layer deposition of Ni2Si on itself. The slab was cut from the crystal at rev-vdW-DF2's lattice (a = 5.016, b = 3.715, c = 7.040 Å), and is 6.9 Å thick, with its lowest 44% of atoms held and Ni outermost. In rev-vdW-DF2 it had the lowest surface energy, by only 1 to 3%, of 57 endings of 9 low-index faces that aren't polar, each in its smallest cell, at chemical potentials midway between those of the film's equilibria with its two neighbouring solids. In rev-vdW-DF2's tests of this slab with Cl, CO and an adatom, a finer k-mesh than the energies' moved an energy of adsorption by up to 0.007 eV (0.5%), a wider cell (where the site was the same) by 0.009 eV (0.7%), and more held layers by 0.07 eV (5.0%), where the percentages are of those energies' mean size. The film is taken to be this form of the crystal, though it may grow in another, or be amorphous.", "method": "Plane-wave PAW DFT in our DFT code. rev-vdW-DF2 made the structures and vibrations, from starts that learned potentials proposed, and r²SCAN+rVV10, optB88-vdW and RPBE are single points on those structures. optB88-vdW is close kin to rev-vdW-DF2, so their agreement shows little, and RPBE has no dispersion, so it binds large fragments too weakly. A star marks what is adsorbed. Each fragment is alone in its cell on a clean face, where a film that grows is crowded and rough. Energies are electronic, with no zero-point energy unless they say so. The slab is Ni48Si24, with its lowest 32 atoms held, in a cell of 1.05 nm² by 22.5 Å, with a dipole correction. Its k-mesh is 2×2 shifted for structures and 3×3 for energies, which are extrapolated from a Gaussian smearing of 0.2 eV. Each energy had a search for lower electronic states. rev-vdW-DF2's also tested for a magnet, and the other methods have spin only where it found one. Wavenumbers are with the slab held still, so by the reduced mass the stretch of a bond to one of its atoms is too low, by up to about half where that atom is much the lighter. Reactants and products are each at their lowest found, and apart, from runs that aren't among those timed here. Atoms count as bonded within 1.22 times the sum of their covalent radii plus 0.1 Å, and hollows of different stacking aren't told apart.", "search": "The learned potential PET-MAD began 18 scans and 40 guesses with the bonds half made, and refined the lowest, which it also tried at 24 other places. Another learned potential climbed from 32 copies of the lowest tops. DFT tried 3 of the lowest paths, and a lower one may exist. Moves between sites and conformers are taken to be faster than the step. One calculator jumped between all these structures, which is the likely cause of any warning on its trajectory's energy.", "known_errors": ["Against 15 barriers of small molecules on Ru, Rh, Ir and NiAl, derived from measurements (three are those of functionals that match molecular beams, one of them RPBE), the mean absolute error was 0.41 eV (46% of the mean size) in rev-vdW-DF2, 0.50 (55%) in r²SCAN+rVV10, 0.35 (39%) in optB88-vdW and 0.16 (18%) in RPBE. On average rev-vdW-DF2 put the 7 from the gas 0.56 eV (77%) too low, the 5 splittings on the surface 0.29 eV (31%) too low and the 3 recombinations 0.28 eV (22%) too high. In rev-vdW-DF2, 29 differences between them of over 0.2 eV (0.87 on average) were 58% off, and 86% had the right sign. So rev-vdW-DF2 missed our pass mark (0.2 eV and 25%, with differences under 50% off and 85% right in sign). RPBE met it. Trends between faces are barely tested. No measured case had a halogen, a precursor or a large ligand, or was on Mo or a silicide.", "A random 162 steps were searched again on PET-MAD alone, about three times as hard and from another seed. In rev-vdW-DF2 its top was over 0.1 eV lower (about 14% of a typical barrier) in 24, and that much higher in 11. Only 10 of the lower ones were converged saddles that lead to the products, and those were at most 0.5 eV lower.", "As a test of the program alone, VASP made r²SCAN+rVV10 single points on the same structures for 1099 steps of smaller fragments without spin. Its barriers differed from our DFT code's by a mean 0.004 eV (0.6% of their mean size), and by at most 0.03."], "outcome": "The top is a saddle that was converged on DFT's forces, with a negative curvature along its mode. DFT relaxations from its two sides gave the structures before and after it. Those could stop at 0.05 eV/Å, so either may be a shelf and no true minimum.", "top_above_the_reactants_eV": {"rev-vdW-DF2": 0.54, "r²SCAN+rVV10": 0.62, "optB88-vdW": 0.63, "RPBE": 0.51, "range": "0.12 eV, 21% of their mean size (0.09 eV without RPBE)"}, "reaction_energy_eV": {"rev-vdW-DF2": 0.27, "r²SCAN+rVV10": 0.35, "optB88-vdW": 0.31, "RPBE": 0.24, "range": "0.11 eV, 38% of their mean size (0.08 eV without RPBE)", "signs": "agree"}, "rates": {"about": "By transition-state theory, at kT/h over the highest in free energy of the top and the two sides, with no tunnelling, diffusion or count of equivalent paths. Where two fragments meet, a constant is per site, and is to be multiplied by both coverages. The adsorbate's atoms vibrate harmonically on a rigid slab, with imaginary modes and those under 50 cm⁻¹ raised to that, which understates the entropy of what is loosely bound.", "°C": [200, 300, 400], "forward": {"rev-vdW-DF2_zero_point_change_to_the_top_eV": -0.15, "rev-vdW-DF2_prefactor_over_the_top_at_300_°C_per_s": "1.4e+13", "log10_rate_constant_per_s": {"rev-vdW-DF2": [8.9, 9.7, 10.2], "r²SCAN+rVV10": [8.0, 9.0, 9.6], "optB88-vdW": [7.9, 8.9, 9.6], "RPBE": [9.2, 9.9, 10.5], "range": [1.3, 1.0, 0.9], "range_without_RPBE": [1.0, 0.8, 0.6]}}, "backward": {"rev-vdW-DF2_zero_point_change_to_the_top_eV": 0.0, "rev-vdW-DF2_prefactor_over_the_top_at_300_°C_per_s": "9.6e+12", "log10_rate_constant_per_s": {"rev-vdW-DF2": [10.1, 10.6, 11.0], "r²SCAN+rVV10": [10.1, 10.7, 11.0], "optB88-vdW": [9.5, 10.2, 10.6], "RPBE": [10.0, 10.6, 11.0], "range": [0.6, 0.5, 0.4], "range_without_RPBE": [0.6, 0.5, 0.4]}}}, "in_rev-vdW-DF2": {"apart": {"CH2OH*": "C to 1 Ni; O to 1 Ni", "CHOH*": "C to 1 Ni and 1 Si", "H*": "H to 2 Ni"}, "along_the_path": {"before": {"eV_against_the_top_on_the_structures_mesh": -0.29, "parting_C1–H3_Å": 1.18, "bonded": "C to 2 Ni; H to 1 Ni"}, "top": {"eV_against_the_top_on_the_structures_mesh": 0.0, "parting_C1–H3_Å": 1.76, "bonded": "C to 2 Ni; H to 1 Ni"}, "after": {"eV_against_the_top_on_the_structures_mesh": -0.16, "parting_C1–H3_Å": 2.85, "bonded": "C to 2 Ni; H to 1 Ni and 1 Si"}}, "at_the_top": {"bonds_to_the_slab_Å": {"C1–Ni(s)": [1.94, 2.04], "H3–Ni(s)": [1.5]}, "own_bonds_Å": {"C1–H2": 1.1, "C1–O4": 1.35, "O4–H5": 0.99}, "bader_charge_e": -0.19, "bader_charges_e": {"C1": 0.36, "H2": 0.06, "H3": -0.1, "O4": -1.05, "H5": 0.54}, "work_function_eV": {"clean": 4.95, "with_it": 4.97}, "d_band_centre_of_the_bonded_atoms_when_clean_eV": -1.48, "largest_move_of_a_slab_atom_Å": 0.32, "wavenumbers_cm-1": "545i 81 125 264 272 468 518 570 948 1118 1199 1377 1871 2985 3405", "structure_Å": "C1 0.00 0.00 1.42; H2 -0.51 0.80 1.99; H3 -1.31 -1.17 1.58; O4 1.00 -0.46 2.21; H5 1.49 -1.18 1.74; Ni(s) 0.65 0.70 -0.37; Ni(s) -0.98 -1.05 0.12"}}, "run_times": ["a search for a fragment's poses with the learned potential PET-MAD (77 atoms): 189 s on 16 vCPUs (AMD EPYC).", "a search for a step's saddles with the learned potential PET-MAD (77 atoms): 1,310 s on 16 vCPUs (AMD EPYC).", "rev-vdW-DF2 search for a saddle and its ends in our DFT code, with the learned potential PET-MAD choosing the steps (77 atoms): 1,138 s on 16 vCPUs (Intel Xeon).", "rev-vdW-DF2 relaxation of a slab in our DFT code (72 atoms): 23 s on 16 vCPUs (AMD EPYC).", "rev-vdW-DF2 single point on a slab in our DFT code, with a search for lower electronic states, 3 runs (72 to 77 atoms): 21 to 685 s each on 16 vCPUs (AMD EPYC, Intel Xeon).", "r²SCAN+rVV10 single point on a slab in our DFT code, with a search for lower electronic states, 2 runs (72 to 77 atoms): 89 to 463 s each on 16 vCPUs (AMD EPYC, Intel Xeon).", "optB88-vdW single point on a slab in our DFT code, with a search for lower electronic states, 2 runs (72 to 77 atoms): 32 to 54 s each on 16 vCPUs (AMD EPYC).", "RPBE single point on a slab in our DFT code, with a search for lower electronic states, 2 runs (72 to 77 atoms): 26 to 29 s each on 16 vCPUs (AMD EPYC).", "searches for saddles and their ends with a learned potential, and not DFT (77 atoms): 16 s on one shared H100.", "rev-vdW-DF2 force constants of an adsorbate by finite differences in our DFT code (77 atoms): 383 s on 16 vCPUs (AMD EPYC)."]}